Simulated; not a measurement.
{"formula": "Li2RuH6", "space_group": "Immm", "property": "effective masses", "method": {"name": "r²SCAN without spin–orbit coupling or phonons, as the bare bands' conductivity masses, averaged over each edge's carriers at 300 K", "program": "The DFT code and BoltzTraP2 26.3.1", "known_error": "We have no test on the edges of a gap that may lie between d levels, whose masses depend strongly on the functional."}, "notes": ["A carrier's mass is the harmonic mean over directions.", "The distance to the next band is the least at one k-point, among the states within 0.1 eV of the edge.", "Values are capped at 50 mₑ. A heavier mass is only rough, and the interpolation's noise can make it far too light.", "Coordinates of k are in the reciprocal axes of the conventional cell.", "The remaining notes are on the crystal's structure and ground state.", "The gap in r²SCAN is typically 20 to 30% too narrow, by our tests."], "caution": "Some of these results are doubtful; see the notes after them.", "structure": {"cell": {"a": 3.023, "b": 4.696, "c": 8.894}, "sites": [["Li", "4i", 0, 0, 0.327], ["Ru", "2a", 0, 0, 0], ["H", "4h", 0, 0.3065, 0.5], ["H", "8l", 0, 0.2348, 0.1428]], "relaxed_in": "r²SCAN", "starting_structure": "a calculated one from the Alexandria database"}, "values": {"electron_mass_mₑ": 0.34, "electron_masses_by_direction_mₑ": {"along a": 0.16, "along c": 0.65, "along b": 1.1}, "electron_density_of_states_mass_mₑ": 0.75, "effective_density_of_conduction_states_at_300_K_per_cm3": 1.6e+19, "conduction_bottom_at": "near k = (0, 0.63, 0)", "distance_to_the_next_conduction_band_eV": 2.91, "hole_mass_mₑ": 2.8, "hole_masses_by_direction_mₑ": {"along a": 0.96, "along c": "over 50", "along b": "over 50"}, "hole_density_of_states_mass_mₑ": 12, "effective_density_of_valence_states_at_300_K_per_cm3": 1e+21, "valence_top_at": "zone-boundary point k = (0, 0, 1)", "distance_to_the_next_valence_band_eV": 0.46}, "ground_state": {"method": "r²SCAN", "program": "dft", "energy_above_hull_meV_per_atom": 62, "magnetic_order": "none"}, "notes_on_the_results": {"notes": ["The valence band comes within 0.02 eV of its top at a point near k = (0, 0.63, 0) too.", "Holes, whose edge lies at the zone-boundary point k = (0, 0, 1): 0.96 mₑ along a, 52 along c and 160 along b, with a harmonic mean of 2.80. Their band comes within 0.02 eV of that edge at a point near k = (0, 0.63, 0), where the gap counts as direct. Their density-of-states mass, with all bands and valleys, is 11.8 mₑ. At the edge's own wavevector, the next band lies 0.56 eV lower. Among the states within 0.1 eV of the edge, that vertical distance falls to about 0.46 eV.", "HSE06 puts the valence top near k = (0.22, 0, 0), so the holes' masses may differ from these.", "The gap of these bands, 1.27 eV, is well under HSE06's with spin–orbit coupling, 2.15, but HSE06 can overstate the gaps of such compounds, so either may be the nearer."]}, "run_times": {"this_property": ["r²SCAN single point with band energies, 6 runs (9 atoms, 135 k-points): from 5 s (bands at 1 k-point) to 11 s (bands at 266 k-points) on 4 vCPUs (Intel Xeon), summing to 50 s.", "BoltzTraP2, band interpolation and Boltzmann transport (9 atoms, 2 bands, 645 irreducible k-points): 13 s on 4 vCPUs (AMD EPYC).", "Together these used 4.2 vCPU-minutes."]}}